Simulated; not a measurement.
{"formula": "Sr2MgSi2O7", "space_group": "P2_1/c", "property": "refractive index and optical absorption", "method": {"name": "r²SCAN by independent particles, moved to HSE06's gap, without excitons, local fields, phonons or spin–orbit coupling", "program": "dft", "known_error": "In our tests on 54 crystals with direct gaps over 1.2 eV, it missed the refractive index measured below the gap by 3% on average, while Abbe numbers were about a quarter too high, and absorption near the edge was often only half the measured."}, "notes": ["The onsets share the error of HSE06's gap. In our tests on 19 crystals other than halides to which it gave over 6 eV, HSE06 missed the measured gap, mostly an edge of absorption, by 0.65 eV on average, and was usually too narrow.", "The remaining notes are on the crystal's structure and ground state.", "The gap in r²SCAN is typically 20 to 30% too narrow, by our tests."], "caution": "The crystal's structure or ground state is in some doubt; see the notes after the results.", "structure": {"cell": {"a": 9.486, "b": 7.934, "c": 10.288, "beta": 122.86}, "sites": [["Sr", "4e", 0.0675, 0.0368, 0.2646], ["Sr", "4e", 0.4282, 0.732, 0.9547], ["Mg", "4e", 0.2768, 0.1148, 0.6606], ["Si", "4e", 0.1185, 0.7231, 0.0364], ["Si", "4e", 0.3499, 0.0353, 0.138], ["O", "4e", 0.062, 0.1935, 0.6243], ["O", "4e", 0.1234, 0.7251, 0.1954], ["O", "4e", 0.1845, 0.5878, 0.516], ["O", "4e", 0.2433, 0.5848, 0.0341], ["O", "4e", 0.3177, 0.2143, 0.0506], ["O", "4e", 0.3591, 0.0484, 0.2997], ["O", "4e", 0.486, 0.0501, 0.8467]], "relaxed_in": "r²SCAN", "starting_structure": "a calculated one from the Alexandria database"}, "values": {"refractive_index_at_long_wavelengths": 1.64, "electronic_permittivity": 2.69, "refractive_index_at_589_nm": 1.65, "refractive_index_at_589_nm_by_polarisation": {"nearly perpendicular to the bc plane": 1.65, "along b": 1.65, "at 6° from c": 1.66}, "birefringence_at_long_wavelengths": 0.015, "birefringence_at_589_nm": 0.015, "abbe_number": 68, "onset_of_direct_absorption_at_1_per_μm_eV": 6.73, "onset_above_band_gap_eV": 0.4, "onset_of_direct_absorption_at_10_per_μm_eV": 7.73, "direct_absorption_at_589_nm_per_μm": 0, "efficiency_of_an_ideal_solar_cell_0.5_μm_thick_by_direct_absorption_percent": 0.0}, "ground_state": {"method": "r²SCAN", "program": "dft", "energy_above_hull_meV_per_atom": 23, "magnetic_order": "none"}, "notes_on_the_results": {"notes": ["Every transition is moved up by 1.06 eV, which makes the least direct gap 6.32 eV, as in HSE06. That is also its band gap.", "The transition across r²SCAN's least direct gap, at Γ, is weak: its Kane energy 2|p|²/m is 0.12 eV, as a mean over polarisations. The first transition at that point whose mean Kane energy is 1 eV or more lies 0.78 eV higher.", "Direct absorption that is under 1 per μm, but can still matter in a thick piece, begins at the least direct gap of 6.32 eV.", "Some polarisation reaches 1 per μm at 6.61 eV, and at 7.09 eV all of them do, a spread of 0.48 eV. The first polarisation lies at 16° from a and the last at 4° from c, 77° apart.", "Up to 13 eV, the mean ε₂, smoothed by 0.1 eV, has peaks of 3.0 at 10.7 eV and 2.9 at 12.4 eV.", "The remaining notes are on the crystal's structure and ground state.", "The crystal lies 23 meV per atom above another structure of this formula, a measured one (COD 4317123) in space group P-42_1m."]}, "run_times": {"this_property": ["HSE06 single point with band energies (48 atoms, 8 k-points, bands at 4 k-points): 27 s on 32 vCPUs (AMD EPYC).", "r²SCAN single point with independent-particle optics (48 atoms, 36 k-points, 18-point k-mesh for the optics, 340 bands, k·p interpolation between the k-points): 59 s on 16 vCPUs (AMD EPYC).", "r²SCAN single point with independent-particle optics (48 atoms, 36 k-points, 1 k-point for the optics, 129 empty bands): 37 s on 16 vCPUs (AMD EPYC).", "Together these used 40 vCPU-minutes."]}}